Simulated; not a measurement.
{"formula": "Ni2IrZn", "space_group": "Cmmm", "property": "relaxed structure and formation energy", "method": {"name": "r²SCAN", "program": "our DFT code", "known_error": "On magnetic metals in our tests, it missed measured formation enthalpies by 0.08 eV per atom and volumes by 2% on average. Its competing phases and elements may have used any of our builds. Put on one zero, their energies agreed within 0.13 meV per atom in nine of ten, but about one magnetic run in fifty ended in another state."}, "notes": ["A learned potential took the relaxation's first steps, and DFT finished it. No distortion of lower symmetry was looked for, except any that an order of spins or orbitals brings, so the crystal may be unstable against one.", "The values with spin–orbit coupling rest on a further run, with no atom moved and the spins started along c. All the others leave it out. In our tests on six compounds, our DFT code and VASP differed by 0.01 eV per atom on average in the coupling's effect on the formation energy.", "The hull is built from a list of measured and predicted phases of these elements, in the same method. Most of those were relaxed by a learned potential and then loosely by DFT, which in a few left the potential's cell as it was.", "In our tests the cohesive energies of 22 transition metals missed by 0.4 eV per atom on average, and a compound carries its elements' errors in proportion.", "The states at the Fermi level are averaged over about 0.1 eV.", "The formation energy is relative to ferromagnetic fcc Ni, fcc Ir and hcp Zn.", "Our list of phases has no other structure of this formula, so none was compared."], "caution": "Some of these results are doubtful; see the notes after them.", "values": {"formation_energy_eV_per_atom": -0.128, "energy_above_hull_meV_per_atom": 9, "cohesive_energy_eV_per_atom": 4.6, "band_gap_eV": 0.0, "states_at_fermi_level_per_eV_per_atom": 0.77, "unenhanced_sommerfeld_coefficient_mJ_per_K2_per_mol_of_atoms": 1.82, "density_g_per_cm3": 12.89, "volume_Å3_per_atom": 12.08, "magnetic_order": "antiferromagnetic", "kind_of_order_is_decided_in_this_method": false, "net_moment_μB_per_formula_unit": 0.0, "formation_energy_with_spin_orbit_eV_per_atom": -0.139, "band_gap_with_spin_orbit_eV": 0.0, "states_at_fermi_level_with_spin_orbit_per_eV_per_atom": 0.82, "dimensions_of_bonding": 3, "is_polar": false, "nearest_neighbours_Å": {"Ni–Ir": 2.56, "Ni–Zn": 2.56}, "neighbours": {"Ni": "4 Ir at 2.56 Å, 4 Zn at 2.56 Å and 4 Ni (2 at 2.58 and 2 at 2.62 Å) [cuboctahedron]", "Ir": "8 Ni at 2.56 Å, 2 Zn at 2.58 Å and 2 Ir at 2.62 Å [cuboctahedron]", "Zn": "8 Ni at 2.56 Å, 2 Ir at 2.58 Å and 2 Zn at 2.62 Å [cuboctahedron]"}, "lowest_mixture_of_other_formulas": [{"formula": "NiIr", "space_group": "I4_1/amd", "share_of_atoms": 0.5, "formation_energy_eV_per_atom": -0.021, "structure_is_from": "Alexandria"}, {"formula": "NiZn", "space_group": "P4/mmm", "share_of_atoms": 0.5, "formation_energy_eV_per_atom": -0.254, "structure_is_from": "the Materials Project"}], "energy_above_that_mixture_meV_per_atom": 9}, "structure": {"cell": {"a": 5.166, "b": 7.145, "c": 2.617}, "sites": [["Ni", "4e", 0.25, 0.25, 0], ["Ir", "2c", 0.5, 0, 0.5], ["Zn", "2d", 0, 0, 0.5]], "relaxed_in": "r²SCAN", "before_relaxation": {"source": "a calculated one from the Alexandria database", "space_group": "Cmmm", "cell": {"a": 5.214, "b": 7.238, "c": 2.65}, "sites": [["Ni", "4e", 0.25, 0.25, 0], ["Ir", "2c", 0.5, 0, 0.5], ["Zn", "2d", 0, 0, 0.5]]}}, "notes_on_the_results": {"notes": ["The relaxed crystal is itself among the listed phases, one from Alexandria.", "The magnetic order is undecided, since the lowest states are too close to rank with confidence. DFT often gives a metal weak moments that the real one lacks, so this one's may not be real."]}, "run_times": {"relaxation_and_ground_state": ["The learned potential PET-OMat, first guess at the structure, which DFT may not use (4 atoms): 11 s on 4 vCPUs (AMD EPYC).", "Our DFT code, r²SCAN single point, 15 runs: from 7 s (4 atoms, 225 k-points, spin-polarised) to 19 s (8 atoms, 352 k-points, spin-polarised, light settings) on 4 vCPUs (AMD EPYC), summing to 3.7 min.", "Our DFT code, r²SCAN single point (8 atoms, 2,366 k-points, spin-polarised): 30 s on 16 vCPUs (AMD EPYC).", "Our DFT code, r²SCAN relaxation (4 atoms, 686 k-points, spin-polarised, 5 steps): 20 s on 4 vCPUs (AMD EPYC).", "Our DFT code, r²SCAN relaxation, 5 runs (spin-polarised): from 29 s (4 atoms, 4,732 k-points, 5 steps) to 49 s (8 atoms, 2,366 k-points, 5 steps) on 16 vCPUs (AMD EPYC), summing to 3.3 min.", "Our DFT code, r²SCAN single point with band energies (8 atoms, 2,366 k-points, bands at 382 k-points, spin-polarised): 30 s on 16 vCPUs (AMD EPYC).", "Our DFT code, r²SCAN single point with density of states, 2 runs (8 atoms, 216 k-points, 1,728-point k-mesh for the density of states, spin-polarised): 18 to 19 s each on 16 vCPUs (AMD EPYC).", "Our DFT code, r²SCAN+SOC single point with density of states, 2 runs (8 atoms, 216 k-points, 1,728-point k-mesh for the density of states): 35 to 46 s each on 16 vCPUs (AMD EPYC).", "Our DFT code, r²SCAN+SOC single point with density of states (8 atoms, 216 k-points, 1,728-point k-mesh for the density of states): 6.4 min on 16 vCPUs (AMD EPYC).", "Together these used 3.6 vCPU-hours."]}}